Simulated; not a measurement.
{"formula": "Cs2Rb3Cl5", "space_group": "C2/m", "property": "Bader charges", "method": {"name": "r²SCAN+rVV10, with Bader's analysis of the density", "program": "our DFT code", "known_error": "In our tests on over 100 crystals, our DFT code's and VASP's mean charges of an element differed by 0.01 e in the median, and by about 0.3 e at most, in perchlorates, where our DFT code's match a calculation with all the electrons."}, "notes": ["A Bader charge is not an oxidation state: in a salt it's usually smaller, and in an alloy it also counts how the atoms share the space.", "Our own script averages the atoms' charges, and gives any maximum of the density on a bond between two like atoms of a non-metal or metalloid to those atoms.", "The remaining notes are on the crystal's structure and ground state.", "The gap of a halide in r²SCAN+rVV10 is typically 25 to 35% too narrow, by our tests."], "values": {"mean_charges_e": {"Cs": 0.86, "Rb": 0.85, "Cl": -0.85}, "mean_basin_volumes_Å3": {"Cs": 39.8, "Rb": 28.6, "Cl": 39.2}}, "structure": {"cell": {"a": 17.047, "b": 4.549, "c": 12.175, "beta": 126.64}, "sites": [["Cs", "4i", 0.1709, 0, 0.7696], ["Rb", "2a", 0, 0, 0], ["Rb", "4i", 0.3865, 0, 0.6259], ["Cl", "2d", 0, 0.5, 0.5], ["Cl", "4i", 0.2068, 0, 0.3043], ["Cl", "4i", 0.4037, 0, 0.0841]], "relaxed_in": "r²SCAN+rVV10", "starting_structure": "a calculated one from the Alexandria database"}, "ground_state": {"method": "r²SCAN+rVV10", "program": "our DFT code", "energy_above_hull_meV_per_atom": 54, "magnetic_order": "none"}, "notes_on_the_results": {"notes": ["The basins leave out 5% of the cell, where the density is under 0.001 electrons per bohr³."]}, "run_times": {"this_property": ["Our DFT code, r²SCAN+rVV10 single point with Bader charges (10 atoms, 120 k-points): 5 s on 16 vCPUs (AMD EPYC)."]}}